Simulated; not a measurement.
{"kind": "the pinning of a ferroelectric domain wall by a point defect", "material": "AlN", "phase": "wurtzite (P6₃mc), whose non-polar parent has flat hexagonal layers. That phase is assumed, and needn't be the stable one, nor switch in practice", "condition": "on its own relaxed lattice", "wall": "180° wall on (10-10), the zigzag inversion boundary IDB*", "defect": "Mg in place of Al paired with a vacancy of N, with a charge of +2", "site": "at (0.333, 0.667, 0) and (−0.333, 0.333, 0) of the non-polar parent's cell", "method": "Plane-wave PAW DFT at 0 K, with no applied field and no zero-point energy, in our DFT code, whose builds are named with the runs below. The main method is r²SCAN+rVV10, on whose forces the structures were relaxed. The periodic cell has 216 sites and two walls, and is 24 Å long. Its vectors are held at the clean cell's, midway through a step. The defect repeats every 9.3 Å along the wall, one to 93 Å², and every energy is for that area. A uniform background balances its charge, with no correction. Its images make a charged sheet, whose field can attract a wall that is more polarisable than a domain. One wall was put at 4 places, 2.7 Å apart. At each, the defect began on its own site, wherever the switching had carried that, and its diffusion wasn't searched. Deep in a domain the defect lies 8.1 Å or more from either wall. Each time DFT relaxed it, the learned potential PET-MAD then relaxed 11 shaken copies, and DFT tried the lowest other forms that it found, and those from the wall's other places, if any. A wall's stated distance leaves out any slide or lean of under a fifth of a step. At its lowest place, the host's moves and any empty site count from a clean cell whose wall lies only about there, which can shift them by 0.1 Å or more. A climbing elastic band joins each place to the next. It began on the clean wall's path, and on another too where PET-MAD found a lower one from other orders of the moving rows. The wall was held flat, so that all the rows of atoms in one plane reverse together, and PET-MAD proposed the band's steps. A wall that moves row by row meets lower barriers. The values in r²SCAN, PBEsol, LDA and HSE06 are single points on the main method's structures, stretched to each one's own lattice, which tend to agree better than separate relaxations would. Our DFT code's energies are on a shifted 2×2×1 k-mesh, at a cutoff of 540 eV (510 in HSE06). Its search for lower electronic states was on for each of those points, which were closed shells, without spin.", "numerical_checks": "For 55 cases in AlN, GaN and ZnO, a cell of 1.5 or 2 times the area, with longer columns, changed 54 bindings by 0.012 eV on average (7% of their mean size, and 0.15 eV at most, though some under 0.04 eV rose by half or more), and one by 0.22 eV, or 46% (GaN's N vacancy with a charge of +3, which took another form in the wider cell). But the barrier through the defect, less the clean wall's, fell in 46 of the 47 that have one, on average by about 100% of its mean size, and in nine enough to change its sign. For three defects in PbTiO₃, at 2.25 times the area, those two changes were 27% and 87%. For six at HfO₂'s Pbca wall, at twice the area, they were 7% and 104%, and for a charged vacancy the second changed sign. At another of HfO₂'s (010) walls three bindings fell by 8 to 38%, most for a charged vacancy that had held the wall partway through a step. So barriers, and such bindings, hold only for the cell that is named. Other walls of fluorites, and the niobates, hadn't been compared so. In 16 cases VASP's bindings on the same structures differed by 4% on average. Three times as many shaken copies changed none of 15 defects in AlN, HfO₂ and PbTiO₃ by over 1 meV, but shakes can miss a lower form altogether. Only fluorites can have had such starts, and the method says if they did. ", "series": ["The 180° wall on (10-10), the zigzag inversion boundary IDB*, in AlN, on its own relaxed lattice, with a defect at (0.333, 0.667, 0) and (−0.333, 0.333, 0) of the non-polar parent's cell, in a supercell of 216 sites, changing the defect"], "lab_check": "No measured barrier or binding energy was found, nor any directly measured wall energy, so those are unchecked. The main method met five of six marks on walls' structure and gap, which were set beforehand. At GaN's (10-10) wall one domain's Ga layers lie 7.5 pm along c from the other's N layers, against a measured 8 ± 1 (7% less), and the wall expands by 4.7 pm, against 0 ± 4, which is the miss (1.7% of the planes' spacing; Labat et al., doi:10.1021/acsnano.5b03857). That plane is lower than (11-20), as is seen. The gap there is unchanged within 0.4%, where luminescence suggests a fall of 0.55% (arXiv:1607.04036). That met its mark only barely, so small changes of a gap shouldn't be trusted. In GaN with 31% Sc, the steps between facing columns are 2% larger for the metals, and 15% smaller for N, than those imaged in a film that its authors modelled at that share (arXiv:2312.08645).", "frame": "The wall lies in the xy plane, with the domain A above it and B below, and a step moves it upwards, so that B grows. From the non-polar parent, A's cations are shifted against its anions towards +x, and B's towards −x, and at a 90° wall both towards +z as well. A row is a line of atoms along x.", "meanings": "The binding energy is how far the lowest of the wall's places lies below the defect deep in the domain that it prefers. It's about zero or negative for a defect that repels the wall. The highest climb is the largest rise from any place to a later one as the wall passes, where steps beyond those calculated are taken to have the clean barrier.", "binding_energy_eV": {"r²SCAN+rVV10": 0.594, "r²SCAN": 0.576, "PBEsol": 0.565, "LDA": 0.584, "HSE06": 0.576}, "energy_deep_in_B_less_that_deep_in_A_eV": {"r²SCAN+rVV10": 0.0, "r²SCAN": 0.0, "PBEsol": 0.0, "LDA": 0.0, "HSE06": 0.0}, "clean_wall's_barrier_eV": {"r²SCAN+rVV10": 3.109, "r²SCAN": 3.11, "PBEsol": 2.868, "LDA": 2.976, "HSE06": 3.071}, "highest_climb_to_pass_the_defect_upwards_and_downwards_eV": {"r²SCAN+rVV10": [3.986, 3.703], "r²SCAN": [4.0, 3.687], "PBEsol": [3.684, 3.433], "LDA": [3.797, 3.56], "HSE06": [3.981, 3.647]}, "agreement": "The methods agree on the sign of the defect's binding energy to the wall, and span 5% of the largest value. The methods agree on the sign of the highest climb to pass the defect, in the harder direction, less the clean wall's barrier, and span 10% of the largest value.", "as_the_wall_passes": {"states": ["defect deep in A", "wall 2.7 Å below the pair's middle", "top of band 1", "wall 0.0 Å above the pair's middle", "top of band 2", "wall 2.7 Å above the pair's middle", "top of band 3", "wall 5.4 Å above the pair's middle", "defect deep in B"], "energies_eV": {"r²SCAN+rVV10": [0.0, 0.51, 2.679, -0.594, 3.392, 0.003, 3.123, -0.01, 0.0], "r²SCAN": [0.0, 0.52, 2.731, -0.577, 3.423, -0.002, 3.122, -0.01, 0.0], "PBEsol": [0.0, 0.451, 2.4, -0.565, 3.119, 0.012, 2.884, -0.009, 0.0], "LDA": [0.0, 0.465, 2.486, -0.584, 3.214, 0.01, 2.993, -0.01, 0.0], "HSE06": [0.0, 0.537, 2.715, -0.576, 3.404, -0.006, 3.082, -0.01, 0.0]}}, "in_r²SCAN+rVV10": {"clean_wall_energy_mJ_per_m2": 257, "single_domain": {"lattice_Å": {"a": 3.104, "c": 4.973}, "change_of_polarisation_as_the_wall_passes_by_Berry_phases_µC_per_cm2": 269.7}, "deep_in_A": {"Mg in place of Al": {"distances_to_the_nearest_counter_ions_Å": [1.94, 1.94, 2.0, 3.18, 3.4], "Bader_charge": 1.66}, "a vacancy of N": {"distances_of_the_nearest_counter_ions_from_the_empty_site_Å": [2.15, 2.29, 2.29, 2.57, 3.18]}, "from_the_first_part_to_the_second_Å": [-0.69, 0.0, -2.04], "furthest_move_of_a_host_atom": "Al, by 0.68 Å"}, "deep_in_B": {"Mg in place of Al": {"distances_to_the_nearest_counter_ions_Å": [1.94, 1.94, 2.0, 3.18, 3.4], "Bader_charge": 1.66}, "a vacancy of N": {"distances_of_the_nearest_counter_ions_from_the_empty_site_Å": [2.15, 2.29, 2.29, 2.57, 3.18]}, "from_the_first_part_to_the_second_Å": [0.69, 0.0, -2.04], "furthest_move_of_a_host_atom": "Al, by 0.68 Å"}, "at_the_lowest_of_the_wall's_places": {"Mg in place of Al": {"distances_to_the_nearest_counter_ions_Å": [1.94, 1.94, 2.0, 3.14, 3.43], "Bader_charge": 1.66}, "a vacancy of N": {"distances_of_the_nearest_counter_ions_from_the_empty_site_Å": [2.07, 2.25, 2.25, 2.67, 3.13]}, "from_the_first_part_to_the_second_Å": [-0.16, 0.0, -2.07], "furthest_move_of_a_host_atom": "Al, by 0.75 Å"}}, "from_the_last_filled_level_to_the_first_empty_one_on_the_k-mesh_deep_in_A_deep_in_B_and_at_the_lowest_place_eV": {"about": "The charged sheet bends the bands across this cell, which can narrow these by 1 eV or more, and in a squat cell its images can widen them. So they're neither the crystal's gap nor a lone defect's level.", "r²SCAN+rVV10": [1.22, 1.23, 1.31], "HSE06": [1.92, 1.93, 2.01], "with_the_walls_and_no_defect": {"r²SCAN+rVV10": 5.5, "HSE06": 6.26}}, "structure_in_r²SCAN+rVV10": {"about": "The atoms within 3.9 Å of the first-named part of the defect at the lowest of the wall's places, in Å from it.", "atoms": ["Mg 0.000 0.000 0.000", "N -0.694 -1.653 0.735", "N -0.694 1.653 0.735", "N 1.980 0.000 -0.259", "Al -0.072 -1.573 2.512", "Al -0.072 1.573 2.512", "Al 2.446 -1.570 0.701", "Al 2.446 1.570 0.701", "Al -2.542 -1.571 0.701", "Al -2.542 1.571 0.701", "Al -0.055 3.111 -0.135", "Al -0.055 -3.111 -0.135", "N -3.132 0.000 -0.214", "Al 2.509 0.000 -1.976", "N -0.650 0.000 3.367", "N 1.831 -1.550 2.465", "N 1.831 1.550 2.465", "N 1.861 3.106 -0.196", "N 1.861 -3.106 -0.196", "N -0.144 3.096 -2.058", "N -0.144 -3.097 -2.058", "Al -0.868 1.858 -3.127", "Al -0.868 -1.859 -3.127", "Al -3.288 0.000 -2.050"]}, "run_times": ["r²SCAN+rVV10 relaxation of the unit cell in our DFT code, with starts or steps proposed by the learned potential PET-MAD, and its Berry phases (4 atoms): 26 s on 8 vCPUs (AMD EPYC).", "r²SCAN+rVV10 relaxations and elastic bands of a clean wall in our DFT code, with starts or steps proposed by the learned potential PET-MAD (36 atoms): 259 s on 8 vCPUs (AMD EPYC).", "r²SCAN+rVV10 single points in our DFT code, with a search for lower electronic states, 2 runs (36 to 216 atoms): 39 to 346 s each on 8 vCPUs (AMD EPYC).", "r²SCAN+rVV10 relaxations and elastic bands of the clean wall in the defect's cell, in our DFT code, with starts or steps proposed by the learned potential PET-MAD (216 atoms): 1,138 s on 16 vCPUs (AMD EPYC).", "r²SCAN+rVV10 relaxations of the defect with the wall at one place, in our DFT code, with starts or steps proposed by the learned potential PET-MAD, 6 runs (215 atoms): 399 to 829 s each on 16 vCPUs (AMD EPYC 9755, Intel Xeon, Intel Xeon 6975P-C).", "r²SCAN+rVV10 relaxations in our DFT code, where the defect's forms at the wall's places differed, from each other's (215 atoms): 601 s on 16 vCPUs (Intel Xeon).", "r²SCAN+rVV10 elastic bands of one step of the wall, in our DFT code, with starts or steps proposed by the learned potential PET-MAD, 3 runs (215 atoms): 1,574 to 4,614 s each on 16 vCPUs (Intel Xeon, Intel Xeon 6975P-C, Intel Xeon Platinum 8259CL).", "r²SCAN relaxation of the unit cell in our DFT code, with starts or steps proposed by the learned potential PET-MAD, and its Berry phases (4 atoms): 22 s on 8 vCPUs (AMD EPYC).", "r²SCAN single points in our DFT code, with a search for lower electronic states (216 atoms): 166 s on 8 vCPUs (AMD EPYC).", "PBEsol relaxation of the unit cell in our DFT code, with starts or steps proposed by the learned potential PET-MAD, and its Berry phases (4 atoms): 20 s on 8 vCPUs (AMD EPYC).", "PBEsol single points in our DFT code, with a search for lower electronic states (216 atoms): 149 s on 8 vCPUs (AMD EPYC).", "LDA relaxation of the unit cell in our DFT code, with starts or steps proposed by the learned potential PET-MAD, and its Berry phases (4 atoms): 17 s on 8 vCPUs (AMD EPYC).", "LDA single points in our DFT code, with a search for lower electronic states (216 atoms): 111 s on 8 vCPUs (AMD EPYC).", "HSE06 relaxation of the unit cell in our DFT code, with starts or steps proposed by the learned potential PET-MAD (4 atoms): 19 s on 8 vCPUs (AMD EPYC).", "HSE06 single points in our DFT code, with a search for lower electronic states (216 atoms): 57 s on one H200.", "r²SCAN+rVV10 single points in our DFT code, with a search for lower electronic states (215 atoms): 264 s on 16 vCPUs (AMD EPYC).", "r²SCAN single points in our DFT code, with a search for lower electronic states (215 atoms): 256 s on 16 vCPUs (AMD EPYC).", "PBEsol single points in our DFT code, with a search for lower electronic states (215 atoms): 165 s on 16 vCPUs (AMD EPYC).", "LDA single points in our DFT code, with a search for lower electronic states (215 atoms): 275 s on 16 vCPUs (Intel Xeon 6975P-C).", "HSE06 single points in our DFT code, with a search for lower electronic states (215 atoms): 3,467 s on 16 vCPUs (AMD EPYC)."]}